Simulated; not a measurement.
{"formula": "Ti3Fe8Al", "space_group": "P3m1", "property": "relaxed structure and formation energy", "method": {"name": "r²SCAN", "program": "dft", "known_error": "On magnetic metals in our tests, it missed measured formation enthalpies by 0.08 eV per atom and volumes by 2% on average. Its competing phases and elements may have used any of our builds. Put on one zero, their energies agreed within 0.13 meV per atom in nine of ten, but about one magnetic run in fifty ended in another state."}, "notes": ["A learned potential took the relaxation's first steps, and DFT finished it. No distortion of lower symmetry was looked for, except any that an order of spins or orbitals brings, so the crystal may be unstable against one.", "The hull is built from a list of measured and predicted phases of these elements, in the same method. Most of those were relaxed by a learned potential and then loosely by DFT, which in a few left the potential's cell as it was.", "In our tests the cohesive energies of 22 transition metals missed by 0.4 eV per atom on average, and a compound carries its elements' errors in proportion.", "The states at the Fermi level are averaged over about 0.1 eV.", "A label such as Ti1 counts that element's sites, in the structure's order.", "The formation energy is relative to ω-Ti (lower in r²SCAN than its usual form), ferromagnetic bcc Fe and fcc Al.", "r²SCAN puts the magnetic metals Cr, Fe and Co too low in energy beside many of their compounds, so one that has been made can seem unstable, most of all where that element is among its competing phases. In our tests, the formation energies of CoSb, Co₂P, Zr₂Co, HfCo₂, FeGe, FeSi and Cr₃Si lay about 0.1 to 0.2 eV per atom above measured ones, but those of Pt's alloys with Cr or Fe (CrPt₃, FePt, FePt₃ and Fe₃Pt) lay about as far below.", "r²SCAN can give a metal moments that are too large, or that the real one lacks, and can choose the wrong order."], "values": {"formation_energy_eV_per_atom": -0.2, "energy_above_hull_meV_per_atom": 22, "cohesive_energy_eV_per_atom": 4.78, "band_gap_eV": 0.0, "states_at_fermi_level_per_eV_per_atom": 0.54, "unenhanced_sommerfeld_coefficient_mJ_per_K2_per_mol_of_atoms": 1.28, "density_g_per_cm3": 6.53, "volume_Å3_per_atom": 13.07, "magnetic_order": "ferrimagnetic", "kind_of_order_is_decided_in_this_method": true, "net_moment_μB_per_formula_unit": 14.12, "dimensions_of_bonding": 3, "is_polar": true, "nearest_neighbours_Å": {"Fe–Fe": 2.36, "Ti–Fe": 2.76, "Fe–Al": 2.79}, "neighbours": {"Ti1": "12 Fe (3 at 2.76, 3 at 2.82 and 6 at 2.84 Å), 3 Al at 2.93 Å and 1 Ti at 3.00 Å", "Ti2": "12 Fe (3 at 2.79, 3 at 2.82 and 6 at 2.83 Å) and 4 Ti (3 at 2.95 and 1 at 3.00 Å)", "Ti3": "12 Fe (6 at 2.80, 3 at 2.83 and 3 at 2.84 Å), 1 Al at 2.90 Å and 3 Ti at 2.95 Å", "Fe1": "6 Fe (3 at 2.41 and 3 at 2.42 Å) and 6 Ti (3 at 2.82 and 3 at 2.83 Å) [icosahedron]", "Fe2": "6 Fe (3 at 2.40 and 3 at 2.42 Å), 3 Ti at 2.82 Å and 3 Al at 2.82 Å [icosahedron]", "Fe3": "6 Fe at 2.36 to 2.45 Å, 1 Al at 2.79 Å and 5 Ti (2 at 2.83 and 3 at 2.84 Å) [icosahedron]", "Fe4": "6 Fe at 2.38 to 2.43 Å, 4 Ti (1 at 2.76, 1 at 2.79 and 2 at 2.80 Å) and 2 Al at 2.82 Å [icosahedron]", "Al": "12 Fe (3 at 2.79 and 9 at 2.82 Å) and 4 Ti (1 at 2.90 and 3 at 2.93 Å)"}, "lowest_mixture_of_other_formulas": [{"formula": "TiFe2", "space_group": "Fd-3m", "share_of_atoms": 0.625, "formation_energy_eV_per_atom": -0.218, "structure_is_by_analogy": true}, {"formula": "Fe3Al", "space_group": "R-3m", "share_of_atoms": 0.25, "formation_energy_eV_per_atom": -0.188, "structure_is_from": "our own calculations"}, {"formula": "Ti2Fe3Al", "space_group": "P6_3/mmc", "share_of_atoms": 0.125, "formation_energy_eV_per_atom": -0.31, "structure_is_by_analogy": true}], "energy_above_that_mixture_meV_per_atom": 22}, "structure": {"cell": {"a": 4.813, "c": 7.82}, "sites": [["Ti", "1a", 0, 0, 0], ["Ti", "1a", 0, 0, 0.3832], ["Ti", "1b", "1/3", "2/3", 0.5105], ["Fe", "1c", "2/3", "1/3", 0.4421], ["Fe", "1c", "2/3", "1/3", 0.942], ["Fe", "3d", 0.4971, 0.5029, 0.1926], ["Fe", "3d", 0.835, 0.165, 0.6936], ["Al", "1b", "1/3", "2/3", 0.8811]], "relaxed_in": "r²SCAN", "before_relaxation": {"source": "a calculated one, made by putting other elements into a structure from the Materials Project or the Crystallography Open Database and relaxing it with the learned potential PET-OMat", "space_group": "P3m1", "cell": {"a": 4.73, "c": 7.744}, "sites": [["Ti", "1a", 0, 0, 0], ["Ti", "1a", 0, 0, 0.3749], ["Ti", "1b", "1/3", "2/3", 0.5117], ["Fe", "1c", "2/3", "1/3", 0.4372], ["Fe", "1c", "2/3", "1/3", 0.9407], ["Fe", "3d", 0.4961, 0.5039, 0.1903], ["Fe", "3d", 0.8358, 0.1642, 0.6908], ["Al", "1b", "1/3", "2/3", 0.8804]]}}, "notes_on_the_results": {"notes": ["Another structure of this formula, one built by analogy with a form of Zr₃Fe₈Al, in space group R3m, lies 14 meV per atom below the crystal. That structure has a formation energy of −0.214 eV per atom and 13.1 Å³ per atom, and is listed with 12 atoms in its primitive cell. On its own mesh of k-points, that structure's gap is zero in r²SCAN.", "The TiFe₂ in the mixture lies 7 meV per atom below a measured form, which is in space group P6_3/mmc (COD 1539904)."]}, "run_times": {"relaxation_and_ground_state": ["The learned potential PET-OMat, first guess at the structure, which DFT may not use (12 atoms): 9 s on 4 vCPUs (AMD EPYC).", "r²SCAN single point, 2 runs (12 atoms, spin-polarised): 23 s (75 k-points) and 92 s (240 k-points, light settings) on 4 vCPUs (Intel Xeon).", "r²SCAN relaxation (12 atoms, 288 k-points, spin-polarised, 6 steps): 52 s on 4 vCPUs (Intel Xeon 6975P-C).", "r²SCAN single point, 23 runs (12 atoms, light settings): from 20 s (243 k-points) to 53 s (240 k-points, spin-polarised) on 4 vCPUs (Intel Xeon), summing to 13 min.", "r²SCAN single point, 31 runs (spin-polarised): from 6 s (24 atoms, 144 k-points, light settings) to 56 s (12 atoms, 243 k-points, light settings) on 16 vCPUs, summing to 9.8 min.", "r²SCAN single point (12 atoms, 700 k-points, spin-polarised): 25 s on 16 vCPUs (AMD EPYC).", "r²SCAN single point (12 atoms, 800 k-points, spin-polarised): 65 s on 4 vCPUs (Intel Xeon 6975P-C).", "r²SCAN relaxation, 2 runs (spin-polarised, 6 steps): 24 s (12 atoms, 288 k-points) and 66 s (24 atoms, 144 k-points) on 16 vCPUs (Intel Xeon).", "r²SCAN single point with band energies (12 atoms, 800 k-points, bands at 190 k-points, spin-polarised): 3.2 min on 4 vCPUs (Intel Xeon 6975P-C).", "Together these used 4.4 vCPU-hours."]}}